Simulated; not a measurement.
{"formula": "BaLa5Se6", "space_group": "C2/m", "property": "relaxed structure and formation energy", "method": {"name": "r²SCAN+rVV10", "program": "dft"}, "notes": ["A learned potential took the relaxation's first steps, and DFT finished it. No distortion of lower symmetry was looked for, except any that an order of spins or orbitals brings, so the crystal may be unstable against one.", "The hull is built from a list of measured and predicted phases of these elements, in the same method. Most of those were relaxed by a learned potential and then loosely by DFT, which in a few left the potential's cell as it was.", "The states at the Fermi level are averaged over about 0.1 eV.", "A label such as La1 counts that element's sites, in the structure's order.", "The formation energy is relative to bcc Ba, double hcp La and trigonal Se.", "Our list of phases has no other structure of this formula, so none was compared."], "structure": {"cell": {"a": 7.538, "b": 13.067, "c": 7.524, "beta": 109.57}, "sites": [["Ba", "2a", 0, 0, 0], ["La", "2d", 0, 0.5, 0.5], ["La", "4g", 0, 0.3329, 0], ["La", "4h", 0, 0.1625, 0.5], ["Se", "4i", 0.259, 0, 0.7474], ["Se", "8j", 0.2422, 0.3285, 0.7419]], "relaxed_in": "r²SCAN+rVV10", "before_relaxation": {"source": "a calculated one from the Alexandria database", "space_group": "C2/m", "cell": {"a": 7.566, "b": 13.109, "c": 7.576, "beta": 109.46}, "sites": [["Ba", "2a", 0, 0, 0], ["La", "2d", 0, 0.5, 0.5], ["La", "4g", 0, 0.3331, 0], ["La", "4h", 0, 0.1621, 0.5], ["Se", "4i", 0.2602, 0, 0.7469], ["Se", "8j", 0.2413, 0.3278, 0.7414]]}}, "values": {"formation_energy_eV_per_atom": -2.266, "energy_above_hull_meV_per_atom": 28, "cohesive_energy_eV_per_atom": 5.56, "band_gap_eV": 0.0, "states_at_fermi_level_per_eV_per_atom": 0.54, "unenhanced_sommerfeld_coefficient_mJ_per_K2_per_mol_of_atoms": 1.28, "density_g_per_cm3": 6.21, "volume_Å3_per_atom": 29.1, "magnetic_order": "none", "dimensions_of_bonding": 3, "is_polar": false, "nearest_neighbours_Å": {"La–Se": 3.01, "Ba–Se": 3.15}, "neighbours": {"Ba": "6 Se (2 at 3.15 and 4 at 3.17 Å) [BaSe₆ octahedron]", "La1": "6 Se (2 at 3.01 and 4 at 3.07 Å) [LaSe₆ octahedron, angles 86 to 94°]", "La2": "6 Se (2 at 3.06 and 4 at 3.08 Å) [LaSe₆ octahedron]", "La3": "6 Se (2 at 3.02, 2 at 3.06 and 2 at 3.08 Å) [LaSe₆ octahedron, angles 87 to 94°]", "Se1": "5 La (1 at 3.01 and 4 at 3.06 Å) and 1 Ba at 3.15 Å", "Se2": "5 La (1 at 3.02, 1 at 3.07 and 3 at 3.08 Å) and 1 Ba at 3.17 Å"}, "lowest_mixture_of_other_formulas": [{"formula": "LaSe", "space_group": "Fm-3m", "share_of_atoms": 0.833, "formation_energy_eV_per_atom": -2.274, "structure_is_from": "the Materials Project"}, {"formula": "BaSe", "space_group": "Fm-3m", "share_of_atoms": 0.167, "formation_energy_eV_per_atom": -2.395, "structure_is_from": "the Materials Project"}], "energy_above_that_mixture_meV_per_atom": 28}, "notes_on_the_results": {"notes": ["Through its 6 Se, Ba shares edges with 12 La, and corners with 6 La. Through their 6 Se, La1 and La3 each share edges with 2 Ba and 10 La, and corners with 2 Ba and 4 La (La–Se–La 176 to 177°). Through its 6 Se, La2 shares edges with 3 Ba and 9 La, and corners with 6 La (La–Se–La 176 to 177°).", "The relaxed crystal is itself among the listed phases, one from Alexandria.", "No lower state came from starting with parallel or opposed spins."], "on_the_method": {"known_error": "On compounds with a large volume per atom in our tests, it missed measured formation enthalpies by 0.06 eV per atom and volumes by 1.7% on average. Its competing phases and elements may have used any of our builds. Put on one zero, their energies agreed within 0.13 meV per atom in nine of ten, but about one magnetic run in fifty ended in another state."}}, "run_times": {"relaxation_and_ground_state": ["The learned potential PET-MAD, first guess at the structure, which DFT may not use (12 atoms): 14 s on 4 vCPUs (AMD EPYC).", "r²SCAN+rVV10 single point (12 atoms, 3×3×3 k-mesh, spin-polarised): 24 s on 4 vCPUs (AMD EPYC).", "r²SCAN+rVV10 single point, 10 runs (12 atoms): from 9 s (96 k-points, light settings) to 18 s (96 k-points, spin-polarised, light settings) on 16 vCPUs (AMD EPYC), summing to 2.3 min.", "r²SCAN+rVV10 relaxation (12 atoms, 5×5×5 k-mesh, 4 steps): 19 s on 16 vCPUs (AMD EPYC).", "r²SCAN+rVV10 single point with band energies (12 atoms, 135 k-points, bands at 211 k-points): 23 s on 16 vCPUs (AMD EPYC).", "Together these used 51 vCPU-minutes."]}}